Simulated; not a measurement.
{"formula": "CdGeAs2", "space_group": "I-42d", "property": "formation and cohesive energy", "units": {"formation energy": "eV per atom", "cohesive energy": "eV per atom"}, "notes": ["These energies are for 0 K, without zero-point motion, and without spin–orbit coupling unless their method names it.", "The starting structure is a calculated one from the Materials Project, with 8 atoms in the primitive cell.", "A method without structure_from relaxed the crystal itself. Its time sums all of its runs on this crystal, with any search of magnetic orders. A method with structure_from starts from that ground state, whose runs its time leaves out, and so does one with relaxed_again_from, which then relaxes the crystal by its own method. Runs on elements and free atoms, which many crystals share, are mostly left out too. Machines differ, so like runs' times can differ severalfold. K-points are counted before symmetry."], "calculated": {"the local density approximation": [{"method": "LDA", "program": "our DFT code", "notes": ["Its PAW files were made for PBE, and in tests two programs' LDA formation energies typically differed by 0.01 eV per atom, and by 0.02 in oxides."], "values": {"formation energy": -0.053}, "vCPU_hours": 0.27, "longest_run": "Our DFT code, LDA relaxation (8 atoms, 5×5×5 k-mesh, 4 steps): 39 s on 4 vCPUs (Intel Xeon)"}], "GGAs": [{"method": "AM05", "program": "VASP 6.6.1", "values": {"formation energy": -0.073}}, {"method": "BLYP", "program": "our DFT code", "values": {"formation energy": -0.109}, "vCPU_hours": 0.26, "longest_run": "Our DFT code, BLYP relaxation (8 atoms, 5×5×5 k-mesh, 6 steps): 49 s on 4 vCPUs (AMD EPYC)"}, {"method": "PBE", "program": "VASP 6.6.1", "values": {"formation energy": -0.098}}, {"method": "PBE", "program": "our DFT code", "values": {"formation energy": -0.097}, "vCPU_hours": 0.23, "longest_run": "Our DFT code, PBE relaxation (8 atoms, 5×5×5 k-mesh, 5 steps): 34 s on 4 vCPUs (AMD EPYC)"}, {"method": "PBEsol", "program": "our DFT code", "values": {"formation energy": -0.057}, "vCPU_hours": 0.24, "longest_run": "Our DFT code, PBEsol relaxation (8 atoms, 5×5×5 k-mesh, 4 steps): 29 s on 4 vCPUs (AMD EPYC)"}, {"method": "PBEsol", "program": "VASP 6.6.1", "values": {"formation energy": -0.057}}, {"method": "revPBE", "program": "our DFT code", "values": {"formation energy": -0.082}, "vCPU_hours": 0.24, "longest_run": "Our DFT code, revPBE relaxation (8 atoms, 5×5×5 k-mesh, 5 steps): 39 s on 4 vCPUs (AMD EPYC)"}, {"method": "RPBE", "program": "our DFT code", "values": {"formation energy": -0.081}, "vCPU_hours": 0.22, "longest_run": "Our DFT code, RPBE relaxation (8 atoms, 5×5×5 k-mesh, 5 steps): 36 s on 4 vCPUs (AMD EPYC)"}], "GGAs with dispersion forces": [{"method": "BEEF-vdW", "program": "VASP 6.6.1", "values": {"formation energy": -0.086}}, {"method": "optB86b-vdW", "program": "VASP 6.6.1", "values": {"formation energy": -0.06}}, {"method": "optB88-vdW", "program": "VASP 6.6.1", "values": {"formation energy": -0.08}}, {"method": "PBE+D3", "program": "our DFT code", "values": {"formation energy": -0.038}, "vCPU_hours": 0.2, "longest_run": "Our DFT code, PBE+D3 relaxation (8 atoms, 5×5×5 k-mesh, 4 steps): 27 s on 4 vCPUs (AMD EPYC)"}, {"method": "rev-vdW-DF2", "program": "VASP 6.6.1", "values": {"formation energy": -0.068}}, {"method": "revPBE+D3", "program": "our DFT code", "values": {"formation energy": 0.005}, "vCPU_hours": 0.2, "longest_run": "Our DFT code, revPBE+D3 relaxation (8 atoms, 5×5×5 k-mesh, 4 steps): 25 s on 4 vCPUs (AMD EPYC)"}, {"method": "rVV10", "program": "VASP 6.6.1", "values": {"formation energy": -0.067}}, {"method": "vdW-DF-cx", "program": "VASP 6.6.1", "values": {"formation energy": -0.043}}, {"method": "vdW-DF2", "program": "VASP 6.6.1", "values": {"formation energy": -0.086}}, {"method": "vdW-DF3-opt2", "program": "VASP 6.6.1", "values": {"formation energy": -0.063}}], "meta-GGAs": [{"method": "LAK", "program": "VASP 6.6.1", "values": {"formation energy": -0.176}}, {"method": "MS2", "program": "VASP 6.6.1", "values": {"formation energy": -0.079}}, {"method": "OFR2", "program": "VASP 6.6.1", "notes": ["In our tests this functional took one or more elements, which it isn't run on, to energies that seem too low by over 0.1 eV per atom. A compound could do the same."], "values": {"formation energy": -0.112}}, {"method": "revTPSS", "program": "VASP 6.6.1", "notes": ["In our tests this functional took one or more elements, which it isn't run on, to energies that seem too low by over 0.1 eV per atom. A compound could do the same."], "values": {"formation energy": -0.039}}, {"method": "r²SCAN", "program": "our DFT code", "values": {"formation energy": -0.151, "cohesive energy": 2.82}, "vCPU_hours": 0.23, "longest_run": "Our DFT code, r²SCAN relaxation (8 atoms, 200 k-points, 4 steps): 80 s on 4 vCPUs (Intel Xeon)", "notes_on_the_results": {"notes": ["Its formation energy is from hcp Cd (space group P6_3/mmc), Ge (space group Fd-3m) and black As (space group Cmce, not its usual form)."]}}, {"method": "r²SCAN", "program": "VASP 6.6.1", "values": {"formation energy": -0.153, "cohesive energy": 2.82}, "notes_on_the_results": {"notes": ["Its formation energy is from hcp Cd (space group P6_3/mmc), Ge (space group Fd-3m) and black As (space group Cmce, not its usual form)."]}}, {"method": "r²SCAN", "program": "ABINIT 10.8.3", "values": {"formation energy": -0.149}, "notes_on_the_results": {"notes": ["Its formation energy is from hcp Cd (space group P6_3/mmc), Ge (space group Fd-3m) and black As (space group Cmce, not its usual form)."]}}, {"method": "r²SCAN+D3", "program": "our DFT code", "values": {"formation energy": -0.137}, "vCPU_hours": 0.19, "longest_run": "Our DFT code, r²SCAN+D3 relaxation (8 atoms, 200 k-points, 5 steps): 59 s on 4 vCPUs (AMD EPYC)"}, {"method": "r²SCAN+D4", "program": "our DFT code", "values": {"formation energy": -0.144}, "vCPU_hours": 0.21, "longest_run": "Our DFT code, r²SCAN+D4 relaxation (8 atoms, 200 k-points, 4 steps): 49 s on 4 vCPUs (AMD EPYC)"}, {"method": "r²SCAN+rVV10", "program": "our DFT code", "values": {"formation energy": -0.132, "cohesive energy": 3.01}, "vCPU_hours": 0.42, "longest_run": "Our DFT code, r²SCAN+rVV10 relaxation (8 atoms, 200 k-points, 4 steps): 53 s on 16 vCPUs (Intel Xeon)"}, {"method": "r²SCAN-L", "program": "VASP 6.6.1", "notes": ["In our tests this functional took one or more elements, which it isn't run on, to energies that seem too low by over 0.1 eV per atom. A compound could do the same."], "values": {"formation energy": -0.116}}, {"method": "SCAN", "program": "VASP 6.6.1", "values": {"formation energy": -0.121}}], "hybrid functionals": [{"method": "B3LYP", "program": "our DFT code", "values": {"formation energy": -0.152}, "vCPU_hours": 2.2, "longest_run": "Our DFT code, B3LYP relaxation (8 atoms, 75 k-points, 5 steps): 2.8 min on 16 vCPUs (AMD EPYC)"}, {"method": "HSE06", "program": "our DFT code", "values": {"formation energy": -0.142}, "vCPU_hours": 1.1, "longest_run": "Our DFT code, HSE06 relaxation (8 atoms, 75 k-points, 4 steps): 2.2 min on 16 vCPUs (AMD EPYC)"}, {"method": "HSE06", "program": "VASP 6.6.1", "values": {"formation energy": -0.145}}, {"method": "HSE06+D3", "program": "our DFT code", "values": {"formation energy": -0.092}, "vCPU_hours": 1.1, "longest_run": "Our DFT code, HSE06+D3 relaxation (8 atoms, 75 k-points, 4 steps): 1.7 min on 16 vCPUs (AMD EPYC)"}, {"method": "HSEsol", "program": "our DFT code", "values": {"formation energy": -0.136}, "vCPU_hours": 1.3, "longest_run": "Our DFT code, HSEsol relaxation (8 atoms, 75 k-points, 4 steps): 2.9 min on 16 vCPUs (AMD EPYC)"}, {"method": "PBE0", "program": "our DFT code", "values": {"formation energy": -0.145}, "vCPU_hours": 0.97, "longest_run": "Our DFT code, PBE0 relaxation (8 atoms, 75 k-points, 3 steps): 1.9 min on 16 vCPUs (AMD EPYC)"}, {"method": "r²SCAN0", "program": "our DFT code", "values": {"formation energy": -0.184}, "vCPU_hours": 1.4, "longest_run": "Our DFT code, r²SCAN0 relaxation (8 atoms, 75 k-points, 4 steps): 4.0 min on 16 vCPUs (Intel Xeon)"}, {"method": "r²SCANh", "program": "our DFT code", "values": {"formation energy": -0.164}, "vCPU_hours": 0.94, "longest_run": "Our DFT code, r²SCANh relaxation (8 atoms, 75 k-points, 4 steps): 1.7 min on 16 vCPUs (AMD EPYC)"}]}}